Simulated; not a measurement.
{"formula": "MoMnInC", "space_group": "P-3m1", "property": "relaxed structure and formation energy", "method": {"name": "r²SCAN", "program": "dft", "known_error": "On magnetic metals in our tests, it missed measured formation enthalpies by 0.08 eV per atom and volumes by 2% on average. Its competing phases and elements may have used any of our builds. Put on one zero, their energies agreed within 0.13 meV per atom in nine of ten, but about one magnetic run in fifty ended in another state."}, "notes": ["A learned potential took the relaxation's first steps, and DFT finished it. No distortion of lower symmetry was looked for, except any that an order of spins or orbitals brings, so the crystal may be unstable against one.", "The hull is built from a list of measured and predicted phases of these elements, in the same method. Most of those were relaxed by a learned potential and then loosely by DFT, which in a few left the potential's cell as it was.", "In our tests the cohesive energies of 22 transition metals missed by 0.4 eV per atom on average, and a compound carries its elements' errors in proportion.", "The states at the Fermi level are averaged over about 0.1 eV.", "A label such as C1 counts that element's sites, in the structure's order.", "Our list of phases has no other structure of this formula, so none was compared.", "r²SCAN can give a metal moments that are too large, or that the real one lacks, and can choose the wrong order."], "caution": "Some of these results are doubtful; see the notes after them.", "structure": {"cell": {"a": 3.066, "c": 13.487}, "sites": [["Mo", "2d", "1/3", "2/3", 0.0857], ["Mn", "2d", "1/3", "2/3", 0.4287], ["In", "2d", "1/3", "2/3", 0.7399], ["C", "1a", 0, 0, 0], ["C", "1b", 0, 0, 0.5]], "relaxed_in": "r²SCAN", "before_relaxation": {"source": "a calculated one from the Open Quantum Materials Database", "space_group": "P-3m1", "cell": {"a": 3.083, "c": 13.443}, "sites": [["Mo", "2d", "1/3", "2/3", 0.0865], ["Mn", "2d", "1/3", "2/3", 0.4304], ["In", "2d", "1/3", "2/3", 0.737], ["C", "1a", 0, 0, 0], ["C", "1b", 0, 0, 0.5]]}}, "values": {"formation_energy_eV_per_atom": -0.04, "energy_above_hull_meV_per_atom": 75, "cohesive_energy_eV_per_atom": 4.76, "band_gap_eV": 0.0, "states_at_fermi_level_per_eV_per_atom": 0.31, "unenhanced_sommerfeld_coefficient_mJ_per_K2_per_mol_of_atoms": 0.74, "density_g_per_cm3": 8.4, "volume_Å3_per_atom": 13.72, "magnetic_order": "ferromagnetic", "kind_of_order_is_decided_in_this_method": false, "net_moment_μB_per_formula_unit": 2.4, "dimensions_of_bonding": 3, "is_polar": false, "nearest_neighbours_Å": {"Mn–C": 2.01, "Mo–C": 2.11, "Mn–In": 2.88}, "neighbours": {"Mo": "3 C at 2.11 Å, 9 Mo (3 at 2.91 and 6 at 3.07 Å) and 3 In at 2.94 Å", "Mn": "3 C at 2.01 Å, 9 Mn (3 at 2.61 and 6 at 3.07 Å) and 3 In at 2.88 Å", "In": "3 Mn at 2.88 Å, 3 Mo at 2.94 Å and 6 In at 3.07 Å [anticuboctahedron]", "C1": "6 Mo at 2.11 Å [CMo₆ octahedron]", "C2": "6 Mn at 2.01 Å [CMn₆ octahedron, angles 81 to 99°]"}, "lowest_mixture_of_other_formulas": [{"formula": "Mn3InC", "space_group": "Pm-3m", "share_of_atoms": 0.417, "formation_energy_eV_per_atom": -0.112, "structure_is_from": "the Materials Project"}, {"formula": "MoC", "space_group": "P-6m2", "share_of_atoms": 0.25, "formation_energy_eV_per_atom": -0.159, "structure_is_from": "the Materials Project"}, {"formula": "MoIn4", "space_group": "Im-3m", "share_of_atoms": 0.208, "formation_energy_eV_per_atom": -0.06, "structure_is_from": "Alexandria"}, {"formula": "Mo2C", "space_group": "Pbcn", "share_of_atoms": 0.125, "formation_energy_eV_per_atom": -0.132, "structure_is_from": "the Materials Project"}], "energy_above_that_mixture_meV_per_atom": 75}, "notes_on_the_results": {"notes": ["Through its 3 C, Mo shares edges with 3 Mo, and corners with 9 Mo (Mo–C–Mo 93 to 180°). Through its 3 C, Mn shares edges with 3 Mn, and corners with 9 Mn (Mn–C–Mn 99 to 180°). That count leaves out In.", "The formation energy is relative to bcc Mo, antiferromagnetic δ-Mn (lower in r²SCAN than its usual form), tetragonal In and graphite.", "The magnetic order is undecided, since the lowest states are too close to rank with confidence."]}, "run_times": {"relaxation_and_ground_state": ["The learned potential PET-OMat, first guess at the structure, which DFT may not use (8 atoms): 10 s on 4 vCPUs (AMD EPYC).", "r²SCAN single point, 11 runs (8 atoms): from 7 s (441 k-points, light settings) to 20 s (432 k-points, spin-polarised, light settings) on 4 vCPUs (AMD EPYC), summing to 2.7 min.", "r²SCAN single point, 17 runs (spin-polarised): from 9 s (16 atoms, 225 k-points, light settings) to 65 s (32 atoms, 192 k-points, light settings) on 16 vCPUs (AMD EPYC), summing to 7.4 min.", "r²SCAN relaxation, 7 runs (spin-polarised): from 13 s (8 atoms, 432 k-points, 6 steps) to 69 s (32 atoms, 80 k-points, 7 steps) on 16 vCPUs (AMD EPYC), summing to 4.0 min.", "r²SCAN single point with band energies (8 atoms, 972 k-points, bands at 192 k-points, spin-polarised): 15 s on 16 vCPUs (AMD EPYC).", "Together these used 3.3 vCPU-hours."]}}